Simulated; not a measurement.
{"material": "amorphous Si₃₆B₃₅Y₂₉ oxide", "nominal_atomic_percent": {"B": 13.06, "O": 62.69, "Si": 13.43, "Y": 10.82}, "how_its_cells_were_made": "The learned potential PET-MAD-S 1.6 cooled 6 melts of about 100 atoms (starting temperature 4000 to 4400 K) at 110 to 120 K/ps, with its pressure corrected to DFT's, to 45% of their starting temperature, and then to 300 K in a few ps. VASP, in r²SCAN+rVV10 without spin, then relaxed each glass's atoms and volume at 0 K. Springs kept the hot anions from pairing. So fast a quench leaves more disorder than a real glass has, and the composition may really crystallise or unmix.", "caution": "Some of these results are doubtful; see the notes after them.", "cells": 6, "density": {"method": "The volume that VASP's r²SCAN+rVV10 gave after the learned potential's quench.", "known_error": "It was 4% from the measured density (root mean square) in 45 oxide glasses and dense films.", "g_per_cm3": 3.22}, "thermal_conductivity": {"method": "Calculated by the harmonic theory of Allen and Feldman, in r²SCAN+rVV10 without spin, by our plane-wave PAW DFT code. That relaxed each cell's atoms again at its volume, to 0.003 eV/Å, and found its force constants by perturbation theory, at 500 eV and Γ. They were interpolated to 4×4×4 wavevectors, with the long-ranged forces of the Born charges. A mode's diffusivity sums its couplings to the others by the heat flux, and we gave that sum's delta function a Gaussian's standard deviation of 1.4 to 1.5 meV, which is four spacings of the lower half of the modes. The modes have Bose–Einstein statistics, and the structure is frozen at every temperature. Anharmonicity, the long free paths of sound waves, any electrons' heat and a film's interfaces are left out.", "known_error": "It usually reads low, and it failed its check on films. For about 55 bulk oxide glasses at room temperature, it gave a median 0.8 of the measured value, and 0.65 to 1.1 for eight in ten. About a quarter of those were measured as diffusivities, which we multiplied by our own heat capacities. For 19 oxide and nitride films the median was 0.8 too, but that range was 0.5 to 1.6, and it predicted the changes between one laboratory's films no better than assuming none. In–Zn and In–Ga–Zn oxides read 0.45 to 0.75, and no oxide of Hf or Zr could be checked. Other temperatures are nearly unchecked, and the cold values can be much lower still, as Si₃N₄'s was at 100 K.", "numerical_tests": "In tests on three to fourteen oxide cells each, other k-points, a higher cutoff or HSE06 moved the value at 300 K by under 2%. Twice the atoms moved Al₂O₃'s by 2%, and SiO₂'s by −1 ± 8%. VASP's force constants, with our own sum, agreed within 3% in two cells.", "cautions": ["Some of these results are doubtful; see the notes after them."], "at_300_k_w_per_m_k": 0.663, "its_standard_error_over_the_cells": 0.03, "by_cell_at_300_k_w_per_m_k": {"1": 0.663, "2": 0.717, "3": 0.75, "4": 0.601, "5": 0.582, "6": 0.667}, "thermal_diffusivity_at_300_k_mm2_per_s": 0.332, "by_temperature_w_per_m_k": {"100 K": 0.372, "150 K": 0.489, "200 K": 0.567, "250 K": 0.622, "300 K": 0.663, "400 K": 0.719, "500 K": 0.755, "600 K": 0.779}, "notes_on_the_results": {"cautions": ["In cells 2 and 6, some interpolated modes away from Γ are imaginary, and are left out."]}}, "minimum_thermal_conductivity": {"method": "Cahill and Pohl's formula, for comparison, with the speeds of sound from Voigt's averages of VASP's r²SCAN+rVV10 elastic constants. For those a learned potential proposed how the ions follow a strain.", "known_error": "For about 75 oxides and nitrides, the value at 300 K was a median 1.0 times the measured one, and 0.7 to 1.6 for eight in ten. Such cells' Young's moduli average about a fifth under the measured ones, so the speeds are probably a tenth low.", "longitudinal_and_transverse_speeds_km_per_s": [5.26, 2.94], "at_300_k_w_per_m_k": 1.0, "at_high_temperature_w_per_m_k": 1.1}, "thermodynamics": {"method": "Our harmonic sums over the same r²SCAN+rVV10 modes of our DFT code, at constant volume.", "known_error": "They weren't checked against measurements. They leave out anharmonicity, expansion, the glass transition and the configurational entropy.", "heat_capacity_j_per_g_k": {"100 K": 0.24, "150 K": 0.364, "200 K": 0.465, "250 K": 0.549, "300 K": 0.618, "400 K": 0.723, "500 K": 0.795, "600 K": 0.844}, "vibrational_entropy_at_300_k_j_per_k_and_mole_of_atoms": 15.4, "zero_point_energy_mev_per_atom": 101.0}, "vibrations": {"method": "Our sums over the same harmonic r²SCAN+rVV10 modes and Allen–Feldman diffusivities of our DFT code, with the cells pooled. A participation ratio is 1 where all atoms share a mode's energy equally.", "known_error": "They weren't checked against measurements. In four cells of various glasses, VASP's wavenumbers agreed within about 5 cm⁻¹ (root mean square). So small a cell describes the lowest band poorly, and overstates a localised mode's participation ratio.", "columns": ["per cent of the modes", "their mean diffusivity in mm²/s", "per cent of the conductivity at 300 K", "their mean participation ratio at Γ", "per cent of the infrared intensity at Γ, by the Born charges of every cell"], "by_wavenumber_per_cm": {"0 to 100": [6.7, 0.732, 23.6, 0.29, 0.5], "100 to 200": [14.4, 0.46, 30.9, 0.34, 2.4], "200 to 300": [13.4, 0.327, 19.1, 0.39, 5.1], "300 to 400": [11.1, 0.242, 10.5, 0.37, 4.8], "400 to 500": [9.5, 0.215, 6.9, 0.35, 6.5], "500 to 600": [7.8, 0.16, 3.6, 0.28, 5.7], "600 to 700": [6.9, 0.117, 1.9, 0.2, 4.8], "700 to 800": [5.1, 0.105, 1.0, 0.19, 4.5], "800 to 900": [4.5, 0.095, 0.6, 0.15, 6.9], "900 to 1000": [5.3, 0.123, 0.7, 0.14, 11.0], "1000 to 1100": [5.6, 0.134, 0.6, 0.14, 12.7], "1100 to 1200": [2.6, 0.126, 0.2, 0.09, 8.3], "1200 to 1300": [2.6, 0.122, 0.1, 0.07, 8.2], "1300 to 1400": [2.1, 0.132, 0.1, 0.06, 8.2], "1400 to 1500": [2.1, 0.146, 0.1, 0.05, 8.1], "1500 to 1600": [0.5, 0.09, 0.0, 0.03, 1.9], "2000 to 2100": [0.1, 0.034, 0.0, 0.02, 0.3]}}, "dielectric_response": {"method": "Perturbation theory in r²SCAN+rVV10 by our DFT code, on a shifted 2×2×2 mesh, with the ions' part from the harmonic modes at Γ. One soft mode can dominate that part in a cell, so these are medians over every cell.", "known_error": "These weren't themselves checked against measurements. In 356 oxide cells both constants were a median 2% above those of a method in VASP, whose static constant erred by about 25% against measured oxides. That one was 1.6 to 1.8 times too high for five of nine films with much La or Zr, and only 0.4 to 0.6 of the four highest measured constants, those of Nb₂O₅, SrTa₂O₆, LaLuO₃ and a bismuth borate.", "electronic_dielectric_constant": 2.72, "static_dielectric_constant": 8.68, "mean_born_charges_e": {"B": 2.25, "O": -1.79, "Si": 3.26, "Y": 3.64}}, "notes_on_the_results": {"caution": ["In these cells, as last relaxed in r²SCAN+rVV10 by our DFT code, boron has only two neighbours within 2 Å at 1 of 79 sites. The learned potential's fast quench often leaves such atoms, which a real glass needn't have. In r²SCAN+rVV10, cells with them typically have a harmonic mode at 1,800 to 2,100 cm⁻¹, which cells without them lack."]}, "run_times": ["r²SCAN+rVV10 relaxation, perturbation theory with a field and Allen–Feldman sums in our DFT code, 6 runs (99 to 102 atoms): 399 to 445 s each on 16 vCPUs (AMD EPYC)."]}